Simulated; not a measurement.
{"formula": "SrCa3V4O12", "space_group": "Pm", "property": "electronic permittivity and Born charges", "method": {"name": "HSE06 perturbation theory, with the ions held, on the structure from r²SCAN+U (U = 1 eV on V), in its magnetic order", "program": "dft", "known_error": "In our tests of HSE06 on 15 magnetic insulators, beside four in which it gave no value or didn't finish, the electronic permittivity was typically 6% from the measured one, and no crystal's mean error was much over 10%, except in two compounds of Eu, whose values were 20 and 51% too high."}, "notes": ["The indices and the reflectance, at normal incidence, hold well below the gap and above the vibrations, and the polarisability is by Clausius and Mossotti's relation. A single permittivity is a mean over directions, and the single index and the reflectance follow from the mean electronic permittivity. The principal indices are listed lowest first, and the birefringence is their spread.", "Tensors have x along a and y in the plane of a and b, and a Born tensor is that of the atom at its site's listed position, with a row for each direction of the field. An element's sites are numbered in the structure's order.", "The structure's stability wasn't tested in HSE06.", "The remaining notes are on the crystal's structure and ground state.", "r²SCAN+U can choose the wrong magnetic order, or give one to a crystal that really has none.", "A U can give moments to a compound with one d electron that really has none, as it does the metal SrVO₃, and VO₂, whose ions really pair."], "caution": "Some of these results are doubtful; see the notes after them.", "structure": {"cell": {"a": 5.313, "b": 7.741, "c": 5.336, "beta": 90.1}, "sites": [["Sr", "1a", 0.0023, 0, -0.0004], ["Ca", "1a", 0.491, 0, 0.5027], ["Ca", "1b", 0.0506, 0.5, 0.0054], ["Ca", "1b", 0.5456, 0.5, 0.5043], ["V", "2c", 0.0192, 0.2525, 0.5052], ["V", "2c", 0.5206, 0.2531, 0.0031], ["O", "1a", 0.042, 0, 0.463], ["O", "1a", 0.5144, 0, 0.0616], ["O", "1b", 0.518, 0.5, 0.9422], ["O", "1b", 0.9982, 0.5, 0.562], ["O", "2c", 0.2447, 0.2346, 0.7909], ["O", "2c", 0.294, 0.2843, 0.2927], ["O", "2c", 0.738, 0.2193, 0.7022], ["O", "2c", 0.7968, 0.2789, 0.2058]], "relaxed_in": "r²SCAN+U (U = 1 eV on V)", "starting_structure": "a calculated one from the Materials Project"}, "values": {"electronic_permittivity": 5.8, "refractive_index": 2.41, "principal_refractive_indices": [2.348, 2.405, 2.467], "birefringence": 0.119, "reflectance_below_the_gap": 0.171, "electronic_polarisability_Å3_per_formula_unit": 32.2, "electronic_permittivity_tensor": [[6.08, 0, 0.06], [0, 5.51, 0], [0.06, 0, 5.8]], "born_charges_e": [{"site": "Sr", "mean": 2.52, "tensor": [[2.54, 0, -0.42], [0, 2.51, 0], [0.14, 0, 2.52]]}, {"site": "Ca1", "mean": 2.5, "tensor": [[2.61, 0, 0.47], [0, 2.45, 0], [-0.13, 0, 2.46]]}, {"site": "Ca2", "mean": 2.48, "tensor": [[2.56, 0, -0.47], [0, 2.44, 0], [0.2, 0, 2.44]]}, {"site": "Ca3", "mean": 2.48, "tensor": [[2.54, 0, 0.48], [0, 2.41, 0], [-0.17, 0, 2.48]]}, {"site": "V1", "mean": 6.54, "tensor": [[7.06, 0.29, -0.32], [-0.01, 6.11, 0.35], [-1.29, -0.62, 6.45]]}, {"site": "V2", "mean": 6.53, "tensor": [[7.11, 0.16, 0.49], [0.2, 5.98, -0.48], [1.46, 0.48, 6.51]]}, {"site": "O1", "mean": -2.88, "tensor": [[-1.8, 0, 0], [0, -5.02, 0], [0.09, 0, -1.83]]}, {"site": "O2", "mean": -2.84, "tensor": [[-1.82, 0, 0.02], [0, -4.89, 0], [-0.07, 0, -1.82]]}, {"site": "O3", "mean": -2.85, "tensor": [[-1.75, 0, 0.02], [0, -4.99, 0], [-0.09, 0, -1.8]]}, {"site": "O4", "mean": -2.87, "tensor": [[-1.79, 0, -0.03], [0, -5.03, 0], [0.09, 0, -1.78]]}, {"site": "O5", "mean": -3.16, "tensor": [[-3.97, -0.12, -1.84], [-0.16, -1.77, 0.01], [-2.06, -0.09, -3.73]]}, {"site": "O6", "mean": -3.08, "tensor": [[-3.83, -0.19, 1.68], [-0.11, -1.77, 0], [1.95, 0.17, -3.65]]}, {"site": "O7", "mean": -3.06, "tensor": [[-3.96, -0.23, 1.7], [-0.11, -1.77, -0.03], [1.8, 0.16, -3.43]]}, {"site": "O8", "mean": -3.05, "tensor": [[-3.94, -0.2, -1.75], [-0.1, -1.72, 0.03], [-1.88, -0.17, -3.48]]}]}, "ground_state": {"method": "r²SCAN+U", "program": "dft", "energy_above_hull_meV_per_atom": 20, "magnetic_order": "antiferromagnetic"}, "notes_on_the_results": {"notes": ["Where the gap without exact exchange is narrow or closed, as it is here, HSE06's electronic permittivity can be far off."]}, "run_times": {"this_property": ["HSE06 single point (20 atoms, 36 k-points, spin-polarised): 20 min on 16 vCPUs (Intel Xeon).", "HSE06 DFPT permittivity and Born charges with their ground state (20 atoms, 36 k-points, further k-points of its own for the field's response, spin-polarised): 11 min on 32 vCPUs (Intel Xeon).", "Together these used 11 vCPU-hours."]}}